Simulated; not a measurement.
{"series": "A film of polar (Pca2₁) Hf₀.₅Zr₀.₅O₂ (001), at the polar bulk's lattice, between Ta-ended TaN(111) electrodes", "what_changes": "the film's thickness", "about": "These values are gathered from the members' own records, and the series may have further members that aren't given here. A pair of members is compared in the methods that have both. The methods disagree on it if two put it in opposite orders, each by more than any stated margin, and it's otherwise too close to tell if one is within that margin. Signs are counted likewise. A percentage is null where the mean size is within the margin. Agreement between methods doesn't show that they're right.", "quantities": [{"quantity": "the upward polarisation in the film's middle, as a share of the bulk's at the same strain, after relaxing from the upward state", "methods_and_checks": ["Each is a shorted, periodic stack at 0 K, relaxed in r²SCAN+rVV10 in VASP from one domain, with interfaces that the learned potential PET-MAD proposed. The other methods are single points on that structure. The electrodes are strained onto the film, by amounts and in cells that can differ between members. An alloy is one ordered arrangement. A stack with an electrode of pure Fe, Co or Ni has collinear spin, and any other has no spin, even if it's magnetic. The barriers' changes on switching also miss our mark. Eight are a mean of 0.7 eV (130%) from measured ones, which is worse than guessing no change. SrRuO₃'s screening length on BaTiO₃ is 2.1 and 3.4 times two measured ones. An electrode twice as thick moved two stacks' changes by 0.05 eV (14 and 10%). Faces of nearly the same energy can have very different barriers, and the search can miss a lower one. Between HfO₂, Hf₀.₅Zr₀.₅O₂ and ZrO₂ on one electrode, beyond the usual shift between those films, 30% of the barriers differed by over 0.25 eV (14% of their mean), and the worst by 2.5 eV, which can reverse the change on switching. So such a difference may come from the face that was found, and not from the film or electrode."], "members": [{"member": "4 cation planes", "note": "It has doubts on a distorted electrode and its thinness.", "r²SCAN+rVV10": 1.26}, {"member": "6 cation planes", "note": "It has doubts on a distorted electrode and its thinness.", "r²SCAN+rVV10": 1.15}, {"member": "8 cation planes", "note": "It has doubts on a distorted electrode.", "r²SCAN+rVV10": 1.12}, {"member": "10 cation planes", "note": "It has doubts on a distorted electrode.", "r²SCAN+rVV10": 1.1}]}, {"quantity": "the electron barrier at the top electrode, with the polarisation pointing towards it, with HSE06's band edges, in eV", "methods_and_checks": ["Each is a shorted, periodic stack at 0 K, relaxed in r²SCAN+rVV10 in VASP from one domain, with interfaces that the learned potential PET-MAD proposed. The other methods are single points on that structure. The electrodes are strained onto the film, by amounts and in cells that can differ between members. An alloy is one ordered arrangement. A stack with an electrode of pure Fe, Co or Ni has collinear spin, and any other has no spin, even if it's magnetic. A barrier is the distance from the Fermi level to the film's band edge, extrapolated to its outermost cations along the straight line of the electrostatic potential at its middle's atoms, whose slope is the field. In a polar (001) fluorite that line is fitted with a tail from each face, which falls to 31% a plane, so its field is the one that the middle would have without the faces' distortions. The values with HSE06's edges are r²SCAN+rVV10's, moved by HSE06's shift of the edge in the film's bulk, so for one bulk their changes are r²SCAN+rVV10's own. These ideal interfaces miss our marks against measured ones, which are rough, oxidised and full of defects. Our 52 barriers with HSE06's edges are a mean of 0.6 eV (28%) off, counting three that we couldn't calculate as wholly wrong, and their changes between electrodes 0.47 eV (94%), with 71% of signs right. In GaN the Fermi level always came out too near the valence band, by up to 1.2 eV. In our own tests, HSE06 in the whole stack differed from its edges alone by a mean of 0.15 eV, and by up to 0.7 (25%). An electrode twice as thick moved two stacks' barriers by up to 0.07 eV (3%), and Quantum ESPRESSO matched VASP's PBEsol barriers to a mean of 0.01 eV (under 1%). Faces of nearly the same energy can have very different barriers, and the search can miss a lower one. Between HfO₂, Hf₀.₅Zr₀.₅O₂ and ZrO₂ on one electrode, beyond the usual shift between those films, 30% of the barriers differed by over 0.25 eV (14% of their mean), and the worst by 2.5 eV, which can reverse the change on switching. So such a difference may come from the face that was found, and not from the film or electrode."], "members": [{"member": "8 cation planes", "note": "It has doubts on a distorted electrode.", "HSE06's edges on r²SCAN+rVV10's line-up": 2.27}, {"member": "10 cation planes", "note": "It has doubts on a distorted electrode.", "HSE06's edges on r²SCAN+rVV10's line-up": 2.25}]}, {"quantity": "the electron barrier at the top electrode, with the polarisation pointing towards it, in eV", "methods_and_checks": ["Each is a shorted, periodic stack at 0 K, relaxed in r²SCAN+rVV10 in VASP from one domain, with interfaces that the learned potential PET-MAD proposed. The other methods are single points on that structure. The electrodes are strained onto the film, by amounts and in cells that can differ between members. An alloy is one ordered arrangement. A stack with an electrode of pure Fe, Co or Ni has collinear spin, and any other has no spin, even if it's magnetic. A barrier is the distance from the Fermi level to the film's band edge, extrapolated to its outermost cations along the straight line of the electrostatic potential at its middle's atoms, whose slope is the field. In a polar (001) fluorite that line is fitted with a tail from each face, which falls to 31% a plane, so its field is the one that the middle would have without the faces' distortions. These ideal interfaces miss our marks against measured ones, which are rough, oxidised and full of defects. Our 52 barriers with HSE06's edges are a mean of 0.6 eV (28%) off, counting three that we couldn't calculate as wholly wrong, and their changes between electrodes 0.47 eV (94%), with 71% of signs right. In GaN the Fermi level always came out too near the valence band, by up to 1.2 eV. In our own tests, HSE06 in the whole stack differed from its edges alone by a mean of 0.15 eV, and by up to 0.7 (25%). An electrode twice as thick moved two stacks' barriers by up to 0.07 eV (3%), and Quantum ESPRESSO matched VASP's PBEsol barriers to a mean of 0.01 eV (under 1%). Faces of nearly the same energy can have very different barriers, and the search can miss a lower one. Between HfO₂, Hf₀.₅Zr₀.₅O₂ and ZrO₂ on one electrode, beyond the usual shift between those films, 30% of the barriers differed by over 0.25 eV (14% of their mean), and the worst by 2.5 eV, which can reverse the change on switching. So such a difference may come from the face that was found, and not from the film or electrode."], "members": [{"member": "8 cation planes", "note": "It has doubts on a distorted electrode.", "r²SCAN+rVV10": 1.85, "PBEsol": 1.59, "LDA": 1.55, "RPBE": 1.67, "TASK": 2.2}, {"member": "10 cation planes", "note": "It has doubts on a distorted electrode.", "r²SCAN+rVV10": 1.83, "PBEsol": 1.56, "LDA": 1.52, "RPBE": 1.64, "TASK": 2.18}], "agreement": {"margin": 0.05, "all methods": {"on_each_member's_sign": {"agree": 2, "disagree": 0}, "on_each_pair's_order": {"agree": 0, "disagree": 0, "too_close_to_tell": 1}}, "PBEsol against r²SCAN+rVV10": {"on_each_member's_sign": {"agree": 2, "disagree": 0}, "on_each_pair's_order": {"agree": 0, "disagree": 0, "too_close_to_tell": 1}, "mean_difference": -0.265, "mean_absolute_difference_as_percent_of_the_mean_size": 14.4, "mean_absolute_difference_in_changes_between_members_as_percent_of_their_mean_size": null}, "LDA against r²SCAN+rVV10": {"on_each_member's_sign": {"agree": 2, "disagree": 0}, "on_each_pair's_order": {"agree": 0, "disagree": 0, "too_close_to_tell": 1}, "mean_difference": -0.305, "mean_absolute_difference_as_percent_of_the_mean_size": 16.6, "mean_absolute_difference_in_changes_between_members_as_percent_of_their_mean_size": null}, "RPBE against r²SCAN+rVV10": {"on_each_member's_sign": {"agree": 2, "disagree": 0}, "on_each_pair's_order": {"agree": 0, "disagree": 0, "too_close_to_tell": 1}, "mean_difference": -0.185, "mean_absolute_difference_as_percent_of_the_mean_size": 10.1, "mean_absolute_difference_in_changes_between_members_as_percent_of_their_mean_size": null}, "TASK against r²SCAN+rVV10": {"on_each_member's_sign": {"agree": 2, "disagree": 0}, "on_each_pair's_order": {"agree": 0, "disagree": 0, "too_close_to_tell": 1}, "mean_difference": 0.35, "mean_absolute_difference_as_percent_of_the_mean_size": 19.0, "mean_absolute_difference_in_changes_between_members_as_percent_of_their_mean_size": null}}}, {"quantity": "the electron barrier at the top electrode, with the polarisation pointing away from it, with HSE06's band edges, in eV", "methods_and_checks": ["Each is a shorted, periodic stack at 0 K, relaxed in r²SCAN+rVV10 in VASP from one domain, with interfaces that the learned potential PET-MAD proposed. The other methods are single points on that structure. The electrodes are strained onto the film, by amounts and in cells that can differ between members. An alloy is one ordered arrangement. A stack with an electrode of pure Fe, Co or Ni has collinear spin, and any other has no spin, even if it's magnetic. A barrier is the distance from the Fermi level to the film's band edge, extrapolated to its outermost cations along the straight line of the electrostatic potential at its middle's atoms, whose slope is the field. In a polar (001) fluorite that line is fitted with a tail from each face, which falls to 31% a plane, so its field is the one that the middle would have without the faces' distortions. The values with HSE06's edges are r²SCAN+rVV10's, moved by HSE06's shift of the edge in the film's bulk, so for one bulk their changes are r²SCAN+rVV10's own. These ideal interfaces miss our marks against measured ones, which are rough, oxidised and full of defects. Our 52 barriers with HSE06's edges are a mean of 0.6 eV (28%) off, counting three that we couldn't calculate as wholly wrong, and their changes between electrodes 0.47 eV (94%), with 71% of signs right. In GaN the Fermi level always came out too near the valence band, by up to 1.2 eV. In our own tests, HSE06 in the whole stack differed from its edges alone by a mean of 0.15 eV, and by up to 0.7 (25%). An electrode twice as thick moved two stacks' barriers by up to 0.07 eV (3%), and Quantum ESPRESSO matched VASP's PBEsol barriers to a mean of 0.01 eV (under 1%). Faces of nearly the same energy can have very different barriers, and the search can miss a lower one. Between HfO₂, Hf₀.₅Zr₀.₅O₂ and ZrO₂ on one electrode, beyond the usual shift between those films, 30% of the barriers differed by over 0.25 eV (14% of their mean), and the worst by 2.5 eV, which can reverse the change on switching. So such a difference may come from the face that was found, and not from the film or electrode."], "members": [{"member": "8 cation planes", "note": "It has doubts on a distorted electrode.", "HSE06's edges on r²SCAN+rVV10's line-up": 1.44}, {"member": "10 cation planes", "note": "It has doubts on a distorted electrode.", "HSE06's edges on r²SCAN+rVV10's line-up": 1.46}]}, {"quantity": "the electron barrier at the top electrode, with the polarisation pointing away from it, in eV", "methods_and_checks": ["Each is a shorted, periodic stack at 0 K, relaxed in r²SCAN+rVV10 in VASP from one domain, with interfaces that the learned potential PET-MAD proposed. The other methods are single points on that structure. The electrodes are strained onto the film, by amounts and in cells that can differ between members. An alloy is one ordered arrangement. A stack with an electrode of pure Fe, Co or Ni has collinear spin, and any other has no spin, even if it's magnetic. A barrier is the distance from the Fermi level to the film's band edge, extrapolated to its outermost cations along the straight line of the electrostatic potential at its middle's atoms, whose slope is the field. In a polar (001) fluorite that line is fitted with a tail from each face, which falls to 31% a plane, so its field is the one that the middle would have without the faces' distortions. These ideal interfaces miss our marks against measured ones, which are rough, oxidised and full of defects. Our 52 barriers with HSE06's edges are a mean of 0.6 eV (28%) off, counting three that we couldn't calculate as wholly wrong, and their changes between electrodes 0.47 eV (94%), with 71% of signs right. In GaN the Fermi level always came out too near the valence band, by up to 1.2 eV. In our own tests, HSE06 in the whole stack differed from its edges alone by a mean of 0.15 eV, and by up to 0.7 (25%). An electrode twice as thick moved two stacks' barriers by up to 0.07 eV (3%), and Quantum ESPRESSO matched VASP's PBEsol barriers to a mean of 0.01 eV (under 1%). Faces of nearly the same energy can have very different barriers, and the search can miss a lower one. Between HfO₂, Hf₀.₅Zr₀.₅O₂ and ZrO₂ on one electrode, beyond the usual shift between those films, 30% of the barriers differed by over 0.25 eV (14% of their mean), and the worst by 2.5 eV, which can reverse the change on switching. So such a difference may come from the face that was found, and not from the film or electrode."], "members": [{"member": "8 cation planes", "note": "It has doubts on a distorted electrode.", "r²SCAN+rVV10": 1.02, "PBEsol": 0.83, "LDA": 0.79, "RPBE": 0.88, "TASK": 1.27}, {"member": "10 cation planes", "note": "It has doubts on a distorted electrode.", "r²SCAN+rVV10": 1.04, "PBEsol": 0.85, "LDA": 0.81, "RPBE": 0.9, "TASK": 1.29}], "agreement": {"margin": 0.05, "all methods": {"on_each_member's_sign": {"agree": 2, "disagree": 0}, "on_each_pair's_order": {"agree": 0, "disagree": 0, "too_close_to_tell": 1}}, "PBEsol against r²SCAN+rVV10": {"on_each_member's_sign": {"agree": 2, "disagree": 0}, "on_each_pair's_order": {"agree": 0, "disagree": 0, "too_close_to_tell": 1}, "mean_difference": -0.19, "mean_absolute_difference_as_percent_of_the_mean_size": 18.4, "mean_absolute_difference_in_changes_between_members_as_percent_of_their_mean_size": null}, "LDA against r²SCAN+rVV10": {"on_each_member's_sign": {"agree": 2, "disagree": 0}, "on_each_pair's_order": {"agree": 0, "disagree": 0, "too_close_to_tell": 1}, "mean_difference": -0.23, "mean_absolute_difference_as_percent_of_the_mean_size": 22.3, "mean_absolute_difference_in_changes_between_members_as_percent_of_their_mean_size": null}, "RPBE against r²SCAN+rVV10": {"on_each_member's_sign": {"agree": 2, "disagree": 0}, "on_each_pair's_order": {"agree": 0, "disagree": 0, "too_close_to_tell": 1}, "mean_difference": -0.14, "mean_absolute_difference_as_percent_of_the_mean_size": 13.6, "mean_absolute_difference_in_changes_between_members_as_percent_of_their_mean_size": null}, "TASK against r²SCAN+rVV10": {"on_each_member's_sign": {"agree": 2, "disagree": 0}, "on_each_pair's_order": {"agree": 0, "disagree": 0, "too_close_to_tell": 1}, "mean_difference": 0.25, "mean_absolute_difference_as_percent_of_the_mean_size": 24.3, "mean_absolute_difference_in_changes_between_members_as_percent_of_their_mean_size": null}}}, {"quantity": "the top electrode's electron barrier with the polarisation pointing away from it, less that with it pointing towards it, in eV", "methods_and_checks": ["Each is a shorted, periodic stack at 0 K, relaxed in r²SCAN+rVV10 in VASP from one domain, with interfaces that the learned potential PET-MAD proposed. The other methods are single points on that structure. The electrodes are strained onto the film, by amounts and in cells that can differ between members. An alloy is one ordered arrangement. A stack with an electrode of pure Fe, Co or Ni has collinear spin, and any other has no spin, even if it's magnetic. A barrier is the distance from the Fermi level to the film's band edge, extrapolated to its outermost cations along the straight line of the electrostatic potential at its middle's atoms, whose slope is the field. In a polar (001) fluorite that line is fitted with a tail from each face, which falls to 31% a plane, so its field is the one that the middle would have without the faces' distortions. A cubic electrode on a perovskite starts from one registry in both polarities, and otherwise each polarity has its own lowest interfaces. A change in their bonding can outweigh the imperfect screening, and reverse the sign. The barriers' changes on switching also miss our mark. Eight are a mean of 0.7 eV (130%) from measured ones, which is worse than guessing no change. SrRuO₃'s screening length on BaTiO₃ is 2.1 and 3.4 times two measured ones. An electrode twice as thick moved two stacks' changes by 0.05 eV (14 and 10%). Faces of nearly the same energy can have very different barriers, and the search can miss a lower one. Between HfO₂, Hf₀.₅Zr₀.₅O₂ and ZrO₂ on one electrode, beyond the usual shift between those films, 30% of the barriers differed by over 0.25 eV (14% of their mean), and the worst by 2.5 eV, which can reverse the change on switching. So such a difference may come from the face that was found, and not from the film or electrode."], "members": [{"member": "8 cation planes", "note": "It has doubts on a distorted electrode.", "r²SCAN+rVV10": -0.83, "PBEsol": -0.76, "LDA": -0.76, "RPBE": -0.79, "TASK": -0.93}, {"member": "10 cation planes", "note": "It has doubts on a distorted electrode.", "r²SCAN+rVV10": -0.79, "PBEsol": -0.71, "LDA": -0.71, "RPBE": -0.74, "TASK": -0.89}], "agreement": {"margin": 0.05, "all methods": {"on_each_member's_sign": {"agree": 2, "disagree": 0}, "on_each_pair's_order": {"agree": 0, "disagree": 0, "too_close_to_tell": 1}}, "PBEsol against r²SCAN+rVV10": {"on_each_member's_sign": {"agree": 2, "disagree": 0}, "on_each_pair's_order": {"agree": 0, "disagree": 0, "too_close_to_tell": 1}, "mean_difference": 0.075, "mean_absolute_difference_as_percent_of_the_mean_size": 9.3, "mean_absolute_difference_in_changes_between_members_as_percent_of_their_mean_size": null}, "LDA against r²SCAN+rVV10": {"on_each_member's_sign": {"agree": 2, "disagree": 0}, "on_each_pair's_order": {"agree": 0, "disagree": 0, "too_close_to_tell": 1}, "mean_difference": 0.075, "mean_absolute_difference_as_percent_of_the_mean_size": 9.3, "mean_absolute_difference_in_changes_between_members_as_percent_of_their_mean_size": null}, "RPBE against r²SCAN+rVV10": {"on_each_member's_sign": {"agree": 2, "disagree": 0}, "on_each_pair's_order": {"agree": 0, "disagree": 0, "too_close_to_tell": 1}, "mean_difference": 0.045, "mean_absolute_difference_as_percent_of_the_mean_size": 5.6, "mean_absolute_difference_in_changes_between_members_as_percent_of_their_mean_size": null}, "TASK against r²SCAN+rVV10": {"on_each_member's_sign": {"agree": 2, "disagree": 0}, "on_each_pair's_order": {"agree": 0, "disagree": 0, "too_close_to_tell": 1}, "mean_difference": -0.1, "mean_absolute_difference_as_percent_of_the_mean_size": 12.3, "mean_absolute_difference_in_changes_between_members_as_percent_of_their_mean_size": null}}}, {"quantity": "the top electrode's effective screening length, in Å", "methods_and_checks": ["Each is a shorted, periodic stack at 0 K, relaxed in r²SCAN+rVV10 in VASP from one domain, with interfaces that the learned potential PET-MAD proposed. The other methods are single points on that structure. The electrodes are strained onto the film, by amounts and in cells that can differ between members. An alloy is one ordered arrangement. A stack with an electrode of pure Fe, Co or Ni has collinear spin, and any other has no spin, even if it's magnetic. A barrier is the distance from the Fermi level to the film's band edge, extrapolated to its outermost cations along the straight line of the electrostatic potential at its middle's atoms, whose slope is the field. In a polar (001) fluorite that line is fitted with a tail from each face, which falls to 31% a plane, so its field is the one that the middle would have without the faces' distortions. The effective screening length is ε₀ times the barrier's change on switching, over the displacement field's. A cubic electrode on a perovskite starts from one registry in both polarities, and otherwise each polarity has its own lowest interfaces. A change in their bonding can outweigh the imperfect screening, and reverse the sign. The barriers' changes on switching also miss our mark. Eight are a mean of 0.7 eV (130%) from measured ones, which is worse than guessing no change. SrRuO₃'s screening length on BaTiO₃ is 2.1 and 3.4 times two measured ones. An electrode twice as thick moved two stacks' changes by 0.05 eV (14 and 10%). Faces of nearly the same energy can have very different barriers, and the search can miss a lower one. Between HfO₂, Hf₀.₅Zr₀.₅O₂ and ZrO₂ on one electrode, beyond the usual shift between those films, 30% of the barriers differed by over 0.25 eV (14% of their mean), and the worst by 2.5 eV, which can reverse the change on switching. So such a difference may come from the face that was found, and not from the film or electrode."], "members": [{"member": "8 cation planes", "note": "It has doubts on a distorted electrode.", "r²SCAN+rVV10": -0.058}, {"member": "10 cation planes", "note": "It has doubts on a distorted electrode.", "r²SCAN+rVV10": -0.057}]}, {"quantity": "the field along the polarisation, in MV/cm", "methods_and_checks": ["Each is a shorted, periodic stack at 0 K, relaxed in r²SCAN+rVV10 in VASP from one domain, with interfaces that the learned potential PET-MAD proposed. The other methods are single points on that structure. The electrodes are strained onto the film, by amounts and in cells that can differ between members. An alloy is one ordered arrangement. A stack with an electrode of pure Fe, Co or Ni has collinear spin, and any other has no spin, even if it's magnetic. A barrier is the distance from the Fermi level to the film's band edge, extrapolated to its outermost cations along the straight line of the electrostatic potential at its middle's atoms, whose slope is the field. In a polar (001) fluorite that line is fitted with a tail from each face, which falls to 31% a plane, so its field is the one that the middle would have without the faces' distortions. A cubic electrode on a perovskite starts from one registry in both polarities, and otherwise each polarity has its own lowest interfaces. A change in their bonding can outweigh the imperfect screening, and reverse the sign. The barriers' changes on switching also miss our mark. Eight are a mean of 0.7 eV (130%) from measured ones, which is worse than guessing no change. SrRuO₃'s screening length on BaTiO₃ is 2.1 and 3.4 times two measured ones. An electrode twice as thick moved two stacks' changes by 0.05 eV (14 and 10%). Faces of nearly the same energy can have very different barriers, and the search can miss a lower one. Between HfO₂, Hf₀.₅Zr₀.₅O₂ and ZrO₂ on one electrode, beyond the usual shift between those films, 30% of the barriers differed by over 0.25 eV (14% of their mean), and the worst by 2.5 eV, which can reverse the change on switching. So such a difference may come from the face that was found, and not from the film or electrode."], "members": [{"member": "8 cation planes", "note": "It has doubts on a distorted electrode.", "r²SCAN+rVV10": 4.73, "PBEsol": 4.31, "LDA": 4.35, "RPBE": 4.48, "TASK": 5.3}, {"member": "10 cation planes", "note": "It has doubts on a distorted electrode.", "r²SCAN+rVV10": 3.49, "PBEsol": 3.13, "LDA": 3.15, "RPBE": 3.26, "TASK": 3.94}], "agreement": {"margin": 0.3, "all methods": {"on_each_member's_sign": {"agree": 2, "disagree": 0}, "on_each_pair's_order": {"agree": 1, "disagree": 0}}, "PBEsol against r²SCAN+rVV10": {"on_each_member's_sign": {"agree": 2, "disagree": 0}, "on_each_pair's_order": {"agree": 1, "disagree": 0}, "mean_difference": -0.39, "mean_absolute_difference_as_percent_of_the_mean_size": 9.5, "mean_absolute_difference_in_changes_between_members_as_percent_of_their_mean_size": 4.8}, "LDA against r²SCAN+rVV10": {"on_each_member's_sign": {"agree": 2, "disagree": 0}, "on_each_pair's_order": {"agree": 1, "disagree": 0}, "mean_difference": -0.36, "mean_absolute_difference_as_percent_of_the_mean_size": 8.8, "mean_absolute_difference_in_changes_between_members_as_percent_of_their_mean_size": 3.2}, "RPBE against r²SCAN+rVV10": {"on_each_member's_sign": {"agree": 2, "disagree": 0}, "on_each_pair's_order": {"agree": 1, "disagree": 0}, "mean_difference": -0.24, "mean_absolute_difference_as_percent_of_the_mean_size": 5.8, "mean_absolute_difference_in_changes_between_members_as_percent_of_their_mean_size": 1.6}, "TASK against r²SCAN+rVV10": {"on_each_member's_sign": {"agree": 2, "disagree": 0}, "on_each_pair's_order": {"agree": 1, "disagree": 0}, "mean_difference": 0.51, "mean_absolute_difference_as_percent_of_the_mean_size": 12.4, "mean_absolute_difference_in_changes_between_members_as_percent_of_their_mean_size": 9.7}}}]}